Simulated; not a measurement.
{"material": "amorphous Si₀.₉Al₀.₁N₁.₃ on Ga₂AsSb", "family": "amorphous insulators on silicon, germanium and other cubic channels", "design": {"channel": "Ga2AsSb", "host": "Si", "guest": "Al", "share": 0.1, "nitrogen": 1}, "what": "one cell of amorphous Si₀.₉Al₀.₁N₁.₃", "formula": "Al6N74Si51", "method": "Quenched from the melt with the learned potential PET-MAD, which also gave the vibrations, and relaxed with its cell in r²SCAN (our DFT code). The gap with vibrations is from one snapshot, so its difference from the gap at rest is noisy. A gap is at Γ. It passes over one filled level for every 20 anions, and up to as many empty ones that are spread over fewer than ten atoms. The optical permittivity is from r²SCAN in VASP.", "check_against_measurements": {"summary": "This method failed its check, against internal photoemission from one group on 12 channels and photoemission from seven groups on silicon. Between channels, a change in the insulator's conduction edge over the channel's valence edge was 0.68 eV off (root mean square), where 0.5 was allowed and predicting no change gives 0.70. A change of insulator was 0.69 eV off for electrons, against 0.64, and 0.87 for holes, against 0.92. Without silica, both were about twice as far off as predicting no change. Against internal photoemission, the conduction edges of insulators other than silica lay 0.5 eV too low on silicon, on average, and 0.5 eV too high on germanium. Barriers for holes were 0.7 eV too high on average, and Al₂O₃'s and HfO₂'s on silicon 0.9 to 2.3 eV too high. Nine of the alloy channels weren't compared, SiGe among them. The channel's gap, which the barrier for electrons subtracts, is unchecked, as are the density, the permittivity and the bonds.", "properties": {}}, "caveats": ["By our own rule, a cell is partly crystallised if its cations' strongest Bragg peak is over half a perfect crystal's. Glassy ones have 0.15 to 0.4 of it, and some lie between.", "The hybrid's gaps of these glasses can miss those of real films by about 2 eV either way. Silica's is 9.9 eV against a measured 8.9 (Afanas'ev and Stesmans, 2000)."], "quench_ps": 13.8, "partly_crystallised": false, "density_g_cm3": 2.886, "optical_permittivity_zz": 4.115, "gap_ev": {"r2scan": 3.401, "hse06": 4.263, "dielectric_dependent_pbe0": 4.959, "dielectric_dependent_pbe0_with_vibrations": 4.638}, "cations": {"Al": {"anions_around": 4.0, "median_bond_angstrom": 1.927}, "Si": {"anions_around": 3.961, "median_bond_angstrom": 1.736}}, "largest_force_left_ev_angstrom": 0.031, "structure_from_learned_potential": {"lattice_angstrom": [[11.5, 0.0, 0.0], [0.0, 11.5, 0.0], [0.0, 0.0, 11.5]], "sites_fractional": [["Si", 0.5111, 0.4702, 0.1056], ["N", 0.6087, 0.8745, 0.113], ["Si", 0.4052, 0.6157, 0.532], ["Si", 0.1084, 0.4604, 0.2838], ["N", 0.4845, 0.9266, 0.3205], ["N", 0.8379, 0.5347, 0.0518], ["Al", 0.41, 0.3625, 0.5052], ["N", 0.9924, 0.0396, 0.7291], ["N", 0.9338, 0.3422, 0.4765], ["N", 0.6547, 0.5323, 0.422], ["Si", 0.6032, 0.1802, 0.4249], ["Si", 0.3562, 0.5494, 0.2954], ["Si", 0.667, 0.2574, 0.1588], ["N", 0.2956, 0.8715, 0.7499], ["N", 0.2343, 0.4999, 0.2157], ["N", 0.9743, 0.999, 0.0873], ["Si", 0.6809, 0.8905, 0.7812], ["Si", 0.2299, 0.4936, 0.0656], ["N", 0.3887, 0.918, 0.5468], ["N", 0.7404, 0.7681, 0.8413], ["Si", 0.7306, 0.318, 0.7384], ["Si", 0.017, 0.2382, 0.407], ["Si", 0.3029, 0.0188, 0.7692], ["N", 0.3735, 0.6663, 0.8508], ["Si", 0.3674, 0.1024, 0.1027], ["Si", 0.7017, 0.6577, 0.3524], ["Si", 0.334, 0.3108, 0.99], ["N", 0.1506, 0.8856, 0.5375], ["N", 0.7801, 0.1662, 0.1321], ["N", 0.3184, 0.2319, 0.1116], ["Si", 0.5472, 0.9506, 0.0], ["Si", 0.5003, 0.9803, 0.6235], ["N", 0.2475, 0.3084, 0.5362], ["N", 0.3646, 0.7046, 0.28], ["Si", 0.9884, 0.5122, 0.0495], ["N", 0.4476, 0.0562, 0.7436], ["N", 0.6325, 0.9829, 0.8881], ["N", 0.8427, 0.2376, 0.6819], ["N", 0.9149, 0.9451, 0.5125], ["Si", 0.1183, 0.7084, 0.9463], ["N", 0.5209, 0.4717, 0.8375], ["N", 0.5331, 0.0762, 0.5069], ["N", 0.6916, 0.6421, 0.6261], ["N", 0.1106, 0.597, 0.0485], ["N", 0.5971, 0.7079, 0.2644], ["Si", 0.5959, 0.4254, 0.3355], ["Si", 0.8953, 0.1262, 0.0443], ["Si", 0.8386, 0.8794, 0.4029], ["N", 0.0503, 0.5661, 0.3794], ["N", 0.0059, 0.234, 0.0559], ["Si", 0.9605, 0.948, 0.2304], ["Si", 0.4609, 0.5717, 0.9235], ["Si", 0.1203, 0.1047, 0.7686], ["N", 0.9329, 0.1946, 0.2902], ["Al", 0.2165, 0.0335, 0.2868], ["Al", 0.5835, 0.3372, 0.9096], ["Si", 0.2708, 0.8396, 0.5998], ["N", 0.1942, 0.0394, 0.8807], ["N", 0.5821, 0.3421, 0.0685], ["Si", 0.8989, 0.942, 0.6618], ["N", 0.7157, 0.3824, 0.2432], ["Si", 0.0648, 0.3095, 0.9394], ["N", 0.0023, 0.8021, 0.9422], ["N", 0.4559, 0.3004, 0.6564], ["N", 0.0556, 0.2331, 0.8137], ["Al", 0.0947, 0.942, 0.9768], ["Si", 0.7186, 0.0907, 0.8334], ["N", 0.2309, 0.1059, 0.6702], ["N", 0.4951, 0.5159, 0.6036], ["N", 0.5923, 0.8642, 0.6613], ["Si", 0.4181, 0.0076, 0.4336], ["Si", 0.626, 0.7624, 0.5561], ["N", 0.5078, 0.0649, 0.0894], ["Si", 0.222, 0.1588, 0.5279], ["Si", 0.4844, 0.7734, 0.3426], ["N", 0.3775, 0.4716, 0.0235], ["N", 0.8436, 0.1379, 0.9026], ["N", 0.4236, 0.257, 0.889], ["N", 0.7519, 0.1911, 0.4415], ["N", 0.4218, 0.8782, 0.9693], ["Si", 0.009, 0.2795, 0.1971], ["Si", 0.7915, 0.6876, 0.7183], ["N", 0.7394, 0.3927, 0.8635], ["Si", 0.3348, 0.8077, 0.8745], ["N", 0.4849, 0.4819, 0.2475], ["Si", 0.8957, 0.7694, 0.8521], ["Si", 0.8208, 0.4793, 0.1955], ["N", 0.9374, 0.8028, 0.306], ["Si", 0.9522, 0.6627, 0.3252], ["Si", 0.5507, 0.7324, 0.1276], ["N", 0.5538, 0.6079, 0.0385], ["N", 0.7707, 0.9965, 0.7248], ["Si", 0.7942, 0.1313, 0.2963], ["N", 0.9841, 0.4391, 0.9143], ["N", 0.1101, 0.3135, 0.3099], ["Si", 0.0616, 0.9757, 0.471], ["Al", 0.0302, 0.5381, 0.7807], ["N", 0.5035, 0.7211, 0.481], ["Si", 0.4454, 0.433, 0.7184], ["Si", 0.833, 0.4891, 0.9071], ["Si", 0.8126, 0.2863, 0.54], ["N", 0.1431, 0.6438, 0.8148], ["N", 0.8801, 0.6029, 0.8108], ["N", 0.0758, 0.9813, 0.3165], ["N", 0.3014, 0.0957, 0.4067], ["Si", 0.2718, 0.6204, 0.7448], ["N", 0.2845, 0.9866, 0.1489], ["N", 0.0792, 0.1333, 0.4913], ["Si", 0.6418, 0.5115, 0.5683], ["N", 0.0739, 0.4712, 0.6442], ["N", 0.9049, 0.7942, 0.7015], ["N", 0.3952, 0.7453, 0.1588], ["N", 0.7321, 0.7802, 0.4441], ["N", 0.7152, 0.3885, 0.6071], ["Si", 0.3249, 0.8551, 0.0873], ["N", 0.1934, 0.3741, 0.9786], ["N", 0.9814, 0.4373, 0.1834], ["N", 0.2998, 0.6868, 0.6131], ["Al", 0.0088, 0.4732, 0.505], ["N", 0.6307, 0.2119, 0.7951], ["N", 0.3492, 0.5153, 0.437], ["Si", 0.5691, 0.9937, 0.2121], ["N", 0.2978, 0.4725, 0.722], ["Si", 0.476, 0.2016, 0.7623], ["N", 0.8241, 0.9835, 0.2941], ["N", 0.2189, 0.8122, 0.9864], ["Si", 0.2025, 0.4038, 0.6348], ["Si", 0.9251, 0.1649, 0.7779], ["N", 0.8262, 0.5986, 0.2862], ["N", 0.6241, 0.1316, 0.2753], ["N", 0.5353, 0.3134, 0.4129]]}, "structure_after_r2scan": {"lattice_angstrom": [[11.629, 0.002, 0.139], [0.002, 11.252, 0.093], [0.139, 0.093, 11.569]], "sites_fractional": [["Si", 0.5101, 0.4675, 0.1057], ["N", 0.607, 0.8751, 0.11], ["Si", 0.4058, 0.616, 0.5318], ["Si", 0.1109, 0.4603, 0.2824], ["N", 0.4852, 0.9286, 0.3199], ["N", 0.84, 0.5364, 0.0496], ["Al", 0.4123, 0.3606, 0.5068], ["N", 0.9915, 0.0413, 0.7285], ["N", 0.9348, 0.346, 0.4796], ["N", 0.6525, 0.5346, 0.4204], ["Si", 0.6054, 0.1808, 0.4246], ["Si", 0.3554, 0.5471, 0.2961], ["Si", 0.67, 0.2591, 0.1602], ["N", 0.2927, 0.8702, 0.7509], ["N", 0.2391, 0.4983, 0.2131], ["N", 0.9747, 0.9926, 0.0902], ["Si", 0.6787, 0.8879, 0.7787], ["Si", 0.2307, 0.4925, 0.0659], ["N", 0.3868, 0.9191, 0.5488], ["N", 0.7407, 0.7637, 0.836], ["Si", 0.7308, 0.3209, 0.7389], ["Si", 0.016, 0.2427, 0.4068], ["Si", 0.2992, 0.0202, 0.7676], ["N", 0.3711, 0.6641, 0.8518], ["Si", 0.3697, 0.1036, 0.1051], ["Si", 0.7058, 0.661, 0.349], ["Si", 0.3336, 0.3087, 0.9919], ["N", 0.1516, 0.8885, 0.5389], ["N", 0.7837, 0.1678, 0.1342], ["N", 0.3176, 0.234, 0.1175], ["Si", 0.5445, 0.9516, 0.9993], ["Si", 0.4965, 0.9801, 0.6236], ["N", 0.2526, 0.3091, 0.5322], ["N", 0.3671, 0.7052, 0.2815], ["Si", 0.9886, 0.5131, 0.0494], ["N", 0.4442, 0.0536, 0.745], ["N", 0.6298, 0.981, 0.8857], ["N", 0.8416, 0.2381, 0.6843], ["N", 0.9144, 0.9496, 0.5132], ["Si", 0.1177, 0.7071, 0.9443], ["N", 0.5191, 0.4688, 0.835], ["N", 0.5312, 0.0762, 0.5058], ["N", 0.689, 0.6433, 0.627], ["N", 0.1125, 0.5947, 0.0471], ["N", 0.5979, 0.7074, 0.263], ["Si", 0.596, 0.4287, 0.3338], ["Si", 0.8967, 0.1225, 0.0465], ["Si", 0.8407, 0.8787, 0.406], ["N", 0.0603, 0.5588, 0.3747], ["N", 0.0075, 0.2309, 0.0563], ["Si", 0.9617, 0.9381, 0.2359], ["Si", 0.4609, 0.5697, 0.9221], ["Si", 0.118, 0.1051, 0.766], ["N", 0.9308, 0.1981, 0.2937], ["Al", 0.2153, 0.0395, 0.2859], ["Al", 0.5845, 0.3347, 0.9107], ["Si", 0.2683, 0.84, 0.6014], ["N", 0.1897, 0.0395, 0.8779], ["N", 0.5824, 0.3385, 0.0687], ["Si", 0.9, 0.9447, 0.6606], ["N", 0.7143, 0.3864, 0.2399], ["Si", 0.0669, 0.3091, 0.9399], ["N", 0.0009, 0.7995, 0.9356], ["N", 0.4562, 0.297, 0.6586], ["N", 0.0538, 0.2346, 0.8144], ["Al", 0.0903, 0.9407, 0.9758], ["Si", 0.7206, 0.0895, 0.8343], ["N", 0.2291, 0.1071, 0.6678], ["N", 0.4956, 0.5159, 0.6027], ["N", 0.5912, 0.8657, 0.6607], ["Si", 0.418, 0.0089, 0.4333], ["Si", 0.6241, 0.7639, 0.5546], ["N", 0.5086, 0.0677, 0.0895], ["Si", 0.2207, 0.1593, 0.5241], ["Si", 0.4863, 0.7728, 0.3425], ["N", 0.3789, 0.4681, 0.0236], ["N", 0.8432, 0.1344, 0.9051], ["N", 0.4245, 0.2511, 0.8939], ["N", 0.7512, 0.191, 0.4426], ["N", 0.4194, 0.8793, 0.9691], ["Si", 0.009, 0.2785, 0.1967], ["Si", 0.7958, 0.6849, 0.7104], ["N", 0.7399, 0.3943, 0.8637], ["Si", 0.3335, 0.8084, 0.8753], ["N", 0.484, 0.4804, 0.2465], ["Si", 0.8949, 0.7656, 0.8479], ["Si", 0.8231, 0.4868, 0.1966], ["N", 0.9394, 0.8002, 0.3197], ["Si", 0.9445, 0.6553, 0.3706], ["Si", 0.5515, 0.7303, 0.1274], ["N", 0.5513, 0.6075, 0.0351], ["N", 0.7716, 0.9958, 0.7255], ["Si", 0.7969, 0.1319, 0.2982], ["N", 0.9864, 0.4399, 0.9147], ["N", 0.111, 0.3091, 0.3034], ["Si", 0.0608, 0.9752, 0.4692], ["Al", 0.0333, 0.537, 0.7756], ["N", 0.503, 0.7234, 0.4813], ["Si", 0.444, 0.4319, 0.7179], ["Si", 0.8364, 0.4877, 0.9076], ["Si", 0.8141, 0.2867, 0.5396], ["N", 0.1442, 0.643, 0.8142], ["N", 0.8824, 0.5997, 0.805], ["N", 0.0768, 0.9818, 0.3154], ["N", 0.3019, 0.096, 0.4045], ["Si", 0.2721, 0.6184, 0.7454], ["N", 0.2861, 0.9864, 0.1509], ["N", 0.0803, 0.1343, 0.4891], ["Si", 0.6414, 0.5129, 0.5658], ["N", 0.0754, 0.4725, 0.6391], ["N", 0.9077, 0.7946, 0.6984], ["N", 0.3964, 0.7449, 0.1605], ["N", 0.7251, 0.7862, 0.4418], ["N", 0.7138, 0.3882, 0.6065], ["Si", 0.3229, 0.8538, 0.0878], ["N", 0.1953, 0.3726, 0.9776], ["N", 0.9815, 0.4368, 0.1813], ["N", 0.3011, 0.6868, 0.6141], ["Al", 0.9869, 0.4982, 0.51], ["N", 0.6307, 0.2119, 0.7972], ["N", 0.353, 0.5149, 0.4383], ["Si", 0.5705, 0.9954, 0.2106], ["N", 0.2968, 0.4688, 0.7191], ["Si", 0.4771, 0.1991, 0.766], ["N", 0.8257, 0.9827, 0.2955], ["N", 0.217, 0.8121, 0.9881], ["Si", 0.2025, 0.4083, 0.6255], ["Si", 0.9249, 0.1678, 0.7801], ["N", 0.8283, 0.6046, 0.2832], ["N", 0.6258, 0.1338, 0.2744], ["N", 0.5369, 0.3145, 0.4138]]}, "run_times": ["r²SCAN and HSE06 on the channel's crystal in our DFT code (8 atoms): 91 s on 16 vCPUs (AMD EPYC).", "melt, quench and vibrations of the glass with PET-MAD, 6 runs (131 atoms): 1,105 to 1,220 s each on 4 vCPUs (Intel Xeon).", "r²SCAN relaxation of the glass in our DFT code, 6 runs (131 atoms): 86 to 969 s each on 16 vCPUs (AMD EPYC, Intel Xeon).", "levels of the glass in our DFT code, once with HSE06 and twice with dielectric-dependent PBE0, 6 runs (131 atoms): 149 to 343 s each on 16 vCPUs (AMD EPYC, Intel Xeon).", "melt and quench of the insulator on the channel with PET-MAD, 10 runs (280 atoms): 1,093 to 2,059 s each on 16 vCPUs (AMD EPYC).", "r²SCAN relaxation of the stack in our DFT code, 10 runs (280 atoms): 195 to 522 s each on 16 vCPUs (AMD EPYC, Intel Xeon)."]}